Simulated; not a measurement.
{"formula": "YAgMo2O8", "space_group": "I-4m2", "property": "electric field gradients and quadrupole couplings", "method": {"name": "r²SCAN", "program": "dft", "known_error": "In our tests on 74 crystals, 83 quadrupole couplings of various elements lay typically 10% from the measured ones, and within 25% four times in five, though small ones can be far off."}, "notes": ["The gradients are for atoms at rest. Vzz is the tensor's principal value of largest size. A coupling is the size of eQVzz/h, for the isotope's tabulated quadrupole moment Q (Stone, IAEA, INDC(NDS)-0833, 2021). A site's number counts its element's sites in the structure's order.", "The remaining notes are on the crystal's structure and ground state.", "r²SCAN puts Cu's and Ag's filled d levels too high, so such a compound's gap is typically 0.8 to 1.5 eV too narrow, and can close."], "caution": "Some of these results are doubtful; see the notes after them.", "values": {"sites": {"Ag": {"Vzz_1e21_V_per_m2": 6.1, "asymmetry": 0.0}, "Y": {"Vzz_1e21_V_per_m2": 4.83, "asymmetry": 0.0}, "Mo1": {"Vzz_1e21_V_per_m2": 4.57, "asymmetry": 0.0, "isotope": "95Mo", "quadrupole_coupling_size_MHz": 2.43, "highest_NQR_line_MHz": 0.73}, "Mo2": {"Vzz_1e21_V_per_m2": -10.0, "asymmetry": 0.0, "isotope": "95Mo", "quadrupole_coupling_size_MHz": 5.33, "highest_NQR_line_MHz": 1.6}, "O1": {"Vzz_1e21_V_per_m2": 2.63, "asymmetry": 0.35, "Vzz_axis": "at 13° to its shortest bond (to Mo)", "isotope": "17O", "quadrupole_coupling_size_MHz": 1.63, "highest_NQR_line_MHz": 0.477}, "O2": {"Vzz_1e21_V_per_m2": -2.17, "asymmetry": 0.87, "Vzz_axis": "at right angles to c", "isotope": "17O", "quadrupole_coupling_size_MHz": 1.35, "highest_NQR_line_MHz": 0.363}}}, "structure": {"cell": {"a": 7.357, "c": 6.527}, "sites": [["Ag", "2a", 0, 0, 0], ["Y", "2c", 0, 0.5, 0.25], ["Mo", "2b", 0, 0, 0.5], ["Mo", "2d", 0, 0.5, 0.75], ["O", "8i", 0.1991, 0, 0.6514], ["O", "8i", 0.3175, 0, 0.0729]], "relaxed_in": "r²SCAN", "starting_structure": "a calculated one from the Alexandria database"}, "ground_state": {"method": "r²SCAN", "program": "dft", "energy_above_hull_meV_per_atom": 39, "magnetic_order": "none"}, "notes_on_the_results": {"notes": ["By Löwdin's projections, O1's p orbital along the axis of Vzz holds 1.54 electrons, and the two across it 1.65 each on average; O2's p orbital along the axis of Vzz holds 1.66 electrons, and the two across it 1.59 each on average. These counts move charge from anions to cations, so they compare only between sites with like neighbours, and to about 0.03 electron. In our tests an imbalance of under 0.2 electron followed the gradient poorly.", "Where the asymmetry is near 1, Vzz's sign and axis say little.", "The remaining notes are on the crystal's structure and ground state.", "The crystal lies 39 meV per atom above another structure of this formula, one built by analogy with a form of YAgW₂O₈, in space group C2/m."]}, "run_times": {"this_property": ["r²SCAN single point with electric field gradients (12 atoms, 6×6×6 k-mesh): 12 s on 4 vCPUs (AMD EPYC).", "r²SCAN single point (12 atoms, 6×6×6 k-mesh): 15 s on 4 vCPUs (AMD EPYC).", "Together these used 1.8 vCPU-minutes."]}}